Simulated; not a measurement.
{"formula": "Rb3Sr2RhO6", "space_group": "C2/m", "property": "refractive index and optical absorption", "method": {"name": "r²SCAN by independent particles, moved to HSE06's gap, without excitons, local fields, phonons or spin–orbit coupling", "program": "dft", "known_error": "We have no test on magnets, and in our tests on 54 other crystals with direct gaps over 1.2 eV, it missed the refractive index measured below the gap by 3% on average."}, "notes": ["The onsets share the error of HSE06's gap. In our one test on a magnet of a 4d or 5d metal HSE06's gap was about 2 eV wider than the measured one, and in 44 magnetic insulators of 3d metals it missed by 0.7 eV on average.", "Coordinates of k are in the reciprocal axes of the conventional cell.", "The remaining notes are on the crystal's structure and ground state.", "r²SCAN can choose the wrong magnetic order, or give one to a crystal that really has none."], "caution": "Some of these results are doubtful; see the notes after them.", "values": {"refractive_index_at_long_wavelengths": 2.25, "electronic_permittivity": 5.07, "refractive_index_at_589_nm": 1.47, "refractive_index_at_589_nm_by_polarisation": {"at 31° from a": 0.71, "at 35° from b": 1.58, "at 45° from c": 1.85}, "birefringence_at_long_wavelengths": 0.195, "birefringence_at_589_nm": 1.143, "abbe_number": null, "onset_of_direct_absorption_at_1_per_μm_eV": 1.69, "onset_above_band_gap_eV": 0.06, "onset_of_direct_absorption_at_10_per_μm_eV": 1.72, "direct_absorption_at_589_nm_per_μm": 0, "efficiency_of_an_ideal_solar_cell_0.5_μm_thick_by_direct_absorption_percent": 16.8}, "structure": {"cell": {"a": 6.105, "b": 10.538, "c": 6.687, "beta": 107.71}, "sites": [["Rb", "2a", 0, 0, 0], ["Rb", "4g", 0, 0.3343, 0], ["Sr", "4h", 0, 0.1659, 0.5], ["Rh", "2d", 0, 0.5, 0.5], ["O", "4i", 0.2808, 0, 0.6832], ["O", "8j", 0.1957, 0.3636, 0.6778]], "relaxed_in": "r²SCAN", "starting_structure": "a calculated one from the Alexandria database"}, "ground_state": {"method": "r²SCAN", "program": "dft", "energy_above_hull_meV_per_atom": 31, "magnetic_order": "ferromagnetic", "kind_of_order_is_decided_in_this_method": false}, "notes_on_the_results": {"notes": ["Every transition is moved up by 1.37 eV, which makes the least direct gap 1.69 eV, as in HSE06. The band gap in HSE06 is 1.62 eV, and without phonons nothing is absorbed between the two.", "The transition across r²SCAN's least direct gap, at a point near k = (0.24, 0.72, −0.21), is weak: its Kane energy 2|p|²/m is 0.07 eV, as a mean over polarisations. No transition at that point up to 3.0 eV higher has a mean Kane energy of 1 eV. But absorption is strong just above that gap, so the transition across the least direct gap doesn't describe the edge.", "The polarisations' onsets lie close together: their spread, from where one reaches 1 per μm to where all do, is 0.03 eV.", "Up to 9 eV, the mean ε₂, smoothed by 0.1 eV, has peaks of 7.5 at 1.8 eV, 4.3 at 3.1 eV, 4.9 at 5.5 eV and 6.2 at 7.2 eV.", "The mean index rises by 0.4466 from 656 to 486 nm, for an Abbe number of 1.1, which doesn't count, since the crystal absorbs at or near those wavelengths.", "Sunlight (AM1.5G) offers 24.7 mA/cm² above the band gap of 1.62 eV, of which a film 500 nm thick on a mirror, with no reflection at its front, absorbs 14.0 by direct transitions. With only the radiative loss of a perfect absorber with that gap, a film's efficiency would be 16.8%. That is as uncertain as the absorption near the edge.", "The shift exceeds the gap that it corrects, so the strength of the absorption near the edge is uncertain. Where that absorption is strong, the index is uncertain too, even at long wavelengths. In a magnet one shift for all transitions is crude, and those within an ion's own shell, which colour many such crystals, are missing. Its magnetic order, with its orbitals, has less symmetry than the given structure, and so adds to any difference between polarisations. Domains, or warmth, would average that part out.", "HSE06 can hold up moments and open a false gap in a compound of a 4d or 5d metal that is really a metal, as many ruthenates and molybdates are.", "The remaining notes are on the crystal's structure and ground state.", "The magnetic order is undecided, since the lowest states are too close to rank with confidence.", "The gap depends on the order: in r²SCAN and on the same k-points, another state, with opposed spins and no net moment, has a gap that is 0.15 eV wider.", "A distortion to a lower symmetry strains the crystal by up to 0.3% and shifts atoms by up to 0.05 Å, which is averaged out in the structure that is given.", "Without a U, the gap in r²SCAN of a compound with moments on an open d shell can be several times too narrow.", "The ground state leaves out spin–orbit coupling, which is strong on Rh, and can change or remove the moments, and with them the order and any gap."]}, "run_times": {"this_property": ["HSE06 single point with band energies (12 atoms, 48 k-points, bands at 12 k-points, spin-polarised): 75 s on 16 vCPUs (Intel Xeon).", "r²SCAN single point with independent-particle optics (12 atoms, 180 k-points, 108 bands, k·p interpolation between the k-points, spin-polarised): 89 s on 16 vCPUs (Intel Xeon).", "r²SCAN single point with independent-particle optics (12 atoms, 180 k-points, 1 k-point for the optics, 30 empty bands, spin-polarised): 66 s on 16 vCPUs (Intel Xeon).", "Together these used 61 vCPU-minutes."]}}